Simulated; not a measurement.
{"material": "ZrO2 with Ce on 12.5% of the cation sites, with the dopants in quasi-random arrangement 2, stress-free", "wanted": "its permittivity, stiffness and piezoelectric constants", "series": ["ZrO2 with 4 Ce on cation sites, in a cell of 32 formula units, stress-free: the dopants' arrangement changes", "ZrO2 with 4 X on cation sites, in a cell of 32 formula units, with the dopants in quasi-random arrangement 2, stress-free: the element X changes", "ZrO2 with n Ce on cation sites, in a cell of 32 formula units, with the dopants in quasi-random arrangement 2, stress-free: the number n changes"], "method": "Plane-wave PAW DFT in our DFT code, at 0 K, in a neutral periodic cell of 32 formula units, Zr28Ce4O64, with a smooth cutoff centred at 570 eV (510 in HSE06). Structures were searched with the learned potential PET-MAD, and relaxed on the forces of r²SCAN+rVV10. The cations are in one fixed quasi-random arrangement. The search for the tetragonal phase leans against forms in which Hf and Zr lose their eighth bond, so such a form can lie lower. The cell's edges are relaxed and its angles held, but for the monoclinic one. Values in r²SCAN, PBEsol, LDA and HSE06 are each relaxed again in that functional, on its own lattice. Gaps are between the last filled and the first empty level on four k-points that include Γ, after a search for lower electronic states. Optical permittivities and Born charges are by perturbation theory, on k-points that our DFT code refines. The ions' harmonic response, the stiffness and the Berry phases are by finite differences on the k-point (¼, ¼, ¼), and in HSE06 on those four points.", "definitions": "Permittivities are relative and at fixed strain, stiffnesses are at fixed field, and piezoelectric constants are the proper ones. All are those of one domain, with no part from moving walls, hopping defects or a change of phase. Axes 1, 2 and 3 are x, y and z, which lie along or near each cell's a, b and c. In the polar phase a is the long axis, and c points along the polarisation as counted from the fluorite structure. The tetragonal phase has a cell like the fluorite's, and its fourfold axis is that of its largest shift, which is usually a. d33f is along c, with the plane across it clamped. A mean is a third of the trace. The effective polar frequency is that at which one vibration with all the Born charges' strength would give the ions' part of the permittivity. The shifts are means along axis 3, for a field or a strain along it, and linearity is tested only there. Coordinations are Hoppe's effective ones.", "known_errors": ["Mean errors of r²SCAN+rVV10 against measurements at room temperature, with marks that were set beforehand: monoclinic and polar fluorites' static permittivity, 17% on 4 values (mark 25%); bulk yttria-stabilised zirconia's static permittivity, 21% on 4 values (mark 20%) and 44% on 1 change with doping, which misses; doped tetragonal and cubic films' static permittivity, 41% on 6 values (mark 25%), which misses; yttria-stabilised zirconia's optical permittivity, 9% on 1 value (mark 10%).", "For HfO2 and its alloys alone, the sizes were off by these amounts: static permittivity −31 to +145% (8 values).", "For ZrO2 and its alloys alone, the sizes were off by these amounts: static permittivity −11 to +27% (6 values); optical permittivity +9% (1 value).", "Laboratories differ by up to about half on these permittivities. Stiffnesses, piezoelectric constants, strained films and uncompensated vacancies weren't checked against measurements.", "Against denser k-meshes, in one or two doped cells, the semilocal permittivities, stiffnesses and e33 moved by 0.2% at most, and the shears' e by under 2%, but the one k-point splits tetragonal HfO2's two equal principal values by up to 6%.", "In 16 polar cells VASP, along our DFT code's patterns of shifts, differed on average by 2.9% in the ions' part of ε33, 3.7% in e33 and 0.6% in C33.", "In 3 doped hafnias, the standard deviation between two or three quasi-random arrangements was 0 to 2% in the monoclinic phase's mean static permittivity, 1 to 5% in the polar one's, 18 to 39% in the tetragonal one's and 7 to 43% in e33.", "In 5 doped zirconias, the standard deviation between two or three quasi-random arrangements was 0 to 1% in the monoclinic phase's mean static permittivity, 1 to 10% in the polar one's, 2 to 7% in the tetragonal one's and 3 to 32% in e33."], "phases": {"polar orthorhombic (Pca2₁)": {"mean_static_permittivity": {"r²SCAN+rVV10": 28.0, "r²SCAN": 28.9, "PBEsol": 29.6, "LDA": 27.9, "HSE06": 27.7}, "static_permittivity_11_22_33": {"r²SCAN+rVV10": [23.3, 28.8, 31.8], "r²SCAN": [23.9, 30.1, 32.7], "PBEsol": [24.8, 30.9, 33.0], "LDA": [23.3, 28.7, 31.7], "HSE06": [22.7, 28.9, 31.7]}, "mean_optical_permittivity": {"r²SCAN+rVV10": 5.3, "r²SCAN": 5.28, "PBEsol": 5.82, "LDA": 5.8, "HSE06": 4.8}, "e33_C_per_m2": {"r²SCAN+rVV10": -1.95, "r²SCAN": -1.67, "PBEsol": -1.78, "LDA": -2.08, "HSE06": -1.53}, "e31_C_per_m2": {"r²SCAN+rVV10": -1.56, "r²SCAN": -1.81, "PBEsol": -1.34, "LDA": -0.91, "HSE06": -1.9}, "e32_C_per_m2": {"r²SCAN+rVV10": -2.02, "r²SCAN": -1.97, "PBEsol": -1.85, "LDA": -1.79, "HSE06": -1.89}, "e15_C_per_m2": {"r²SCAN+rVV10": -0.16, "r²SCAN": -0.21, "PBEsol": -0.14, "LDA": -0.04, "HSE06": -0.25}, "e24_C_per_m2": {"r²SCAN+rVV10": 0.73, "r²SCAN": 0.73, "PBEsol": 0.78, "LDA": 0.8, "HSE06": 0.66}, "d33_pm_per_V": {"r²SCAN+rVV10": -3.7, "r²SCAN": -2.5, "PBEsol": -3.4, "LDA": -4.8, "HSE06": -1.9}, "d31_pm_per_V": {"r²SCAN+rVV10": -1.8, "r²SCAN": -3.4, "PBEsol": -1.3, "LDA": 0.8, "HSE06": -4.1}, "d32_pm_per_V": {"r²SCAN+rVV10": -3.5, "r²SCAN": -3.2, "PBEsol": -3.3, "LDA": -3.3, "HSE06": -2.8}, "d15_pm_per_V": {"r²SCAN+rVV10": -2.0, "r²SCAN": -2.8, "PBEsol": -1.9, "LDA": -0.5, "HSE06": -3.4}, "d24_pm_per_V": {"r²SCAN+rVV10": 9.0, "r²SCAN": 9.3, "PBEsol": 10.3, "LDA": 10.0, "HSE06": 8.0}, "d33f_pm_per_V": {"r²SCAN+rVV10": -5.45, "r²SCAN": -4.58, "PBEsol": -5.05, "LDA": -5.73, "HSE06": -3.96}, "C11_C22_C33_GPa": {"r²SCAN+rVV10": [351, 374, 360], "r²SCAN": [330, 374, 366], "PBEsol": [342, 366, 353], "LDA": [376, 386, 365], "HSE06": [327, 393, 387]}, "C23_C13_C12_GPa": {"r²SCAN+rVV10": [128, 113, 145], "r²SCAN": [129, 105, 134], "PBEsol": [129, 116, 145], "LDA": [138, 134, 165], "HSE06": [134, 102, 132]}, "C44_C55_C66_GPa": {"r²SCAN+rVV10": [82, 79, 111], "r²SCAN": [80, 73, 106], "PBEsol": [76, 73, 106], "LDA": [80, 81, 114], "HSE06": [83, 71, 107]}, "Hill_bulk_and_shear_moduli_GPa": {"r²SCAN+rVV10": [206, 99], "r²SCAN": [200, 96], "PBEsol": [204, 94], "LDA": [222, 100], "HSE06": [204, 99]}, "gap_eV": {"r²SCAN+rVV10": 2.31, "r²SCAN": 2.27, "PBEsol": 2.02, "LDA": 2.08, "HSE06": 3.99}, "lattice_constants_A": {"r²SCAN+rVV10": [5.307, 5.117, 5.135], "r²SCAN": [5.323, 5.128, 5.149], "PBEsol": [5.29, 5.106, 5.123], "LDA": [5.244, 5.073, 5.085], "HSE06": [5.305, 5.109, 5.132]}, "what_explains_them_in_r²SCAN+rVV10": {"volume_per_cation_site_A3": 34.86, "density_g_per_cm3": 6.161, "by_element": {"Ce": {"coordination": 6.7, "bond_A": 2.268, "bader_charge_e": 2.41, "mean_born_charge_e": 5.55, "shift_against_O_pm_per_MV_per_cm": 1.52, "shift_against_O_pm_per_percent_of_strain": -2.15}, "Zr": {"coordination": 6.7, "bond_A": 2.15, "bader_charge_e": 2.69, "mean_born_charge_e": 5.43, "shift_against_O_pm_per_MV_per_cm": 1.08, "shift_against_O_pm_per_percent_of_strain": -1.28}, "O": {"coordination": 3.4, "bond_A": 2.16, "bader_charge_e": -1.33, "mean_born_charge_e": -2.72}}, "largest_shear_stress_that_the_held_shape_leaves_GPa": 0.5, "anions'_mean_polar_shift_A": 0.268, "effective_polar_frequency_per_cm": 286, "ions'_part_of_the_permittivity_33": {"linear": 26.6, "between fields of ±1 MV/cm": 26.6}, "with_the_ions_clamped": {"e33_C_per_m2": 0.65, "C33_GPa": 410}, "ions'_part_of_e33_C_per_m2": {"linear": -2.6, "between strains of ±0.5%": -2.6}}}, "tetragonal (P4₂/nmc)": {"mean_static_permittivity": {"r²SCAN+rVV10": 47.2, "r²SCAN": 56.8, "PBEsol": 48.7, "LDA": 37.9, "HSE06": 52.9}, "static_permittivity's_principal_values": {"r²SCAN+rVV10": [20.7, 60.3, 60.6], "r²SCAN": [20.5, 73.9, 75.9], "PBEsol": [22.7, 61.6, 61.7], "LDA": [23.9, 44.7, 45.1], "HSE06": [20.4, 67.5, 70.7]}, "mean_optical_permittivity": {"r²SCAN+rVV10": 5.36, "r²SCAN": 5.33, "PBEsol": 5.91, "LDA": 5.92, "HSE06": 4.86}, "Hill_bulk_and_shear_moduli_GPa": {"r²SCAN+rVV10": [188, 74]}, "gap_eV": {"r²SCAN+rVV10": 2.56, "r²SCAN": 2.5, "PBEsol": 2.29, "LDA": 2.38, "HSE06": 4.17}, "lattice_constants_A": {"r²SCAN+rVV10": [5.231, 5.127, 5.127], "r²SCAN": [5.261, 5.138, 5.138], "PBEsol": [5.201, 5.114, 5.114], "LDA": [5.133, 5.077, 5.077], "HSE06": [5.234, 5.117, 5.117]}, "share_of_Hf_and_Zr_with_eight_bonds_of_those_that_vacancies_allow": {"r²SCAN+rVV10": 1.0, "r²SCAN": 1.0, "PBEsol": 1.0, "LDA": 1.0, "HSE06": 1.0}, "what_explains_them_in_r²SCAN+rVV10": {"volume_per_cation_site_A3": 34.37, "density_g_per_cm3": 6.248, "by_element": {"Ce": {"coordination": 7.6, "bond_A": 2.297, "bader_charge_e": 2.41, "mean_born_charge_e": 5.41, "shift_against_O_pm_per_MV_per_cm": 1.29}, "Zr": {"coordination": 6.7, "bond_A": 2.161, "bader_charge_e": 2.7, "mean_born_charge_e": 5.51, "shift_against_O_pm_per_MV_per_cm": 2.31}, "O": {"coordination": 3.4, "bond_A": 2.176, "bader_charge_e": -1.33, "mean_born_charge_e": -2.75}}, "anions'_mean_tetragonal_shift_along_a_b_c_A": [0.24, 0.04, 0.04], "effective_polar_frequency_per_cm": 212, "ions'_part_of_the_permittivity_33": {"linear": 54.9, "between fields of ±1 MV/cm": 54.8}}}, "monoclinic (P2₁/c)": {"mean_static_permittivity": {"r²SCAN+rVV10": 21.5, "r²SCAN": 21.8, "PBEsol": 22.3, "LDA": 21.0, "HSE06": 20.9}, "static_permittivity's_principal_values": {"r²SCAN+rVV10": [18.7, 21.7, 24.1], "r²SCAN": [18.8, 22.3, 24.4], "PBEsol": [18.9, 22.9, 25.0], "LDA": [17.7, 21.7, 23.7], "HSE06": [18.1, 21.4, 23.2]}, "mean_optical_permittivity": {"r²SCAN+rVV10": 5.08, "r²SCAN": 5.06, "PBEsol": 5.56, "LDA": 5.56, "HSE06": 4.61}, "Hill_bulk_and_shear_moduli_GPa": {"r²SCAN+rVV10": [169, 76]}, "gap_eV": {"r²SCAN+rVV10": 2.37, "r²SCAN": 2.33, "PBEsol": 2.08, "LDA": 2.14, "HSE06": 4.05}, "lattice_constants_A": {"r²SCAN+rVV10": [5.4, 5.203, 5.214], "r²SCAN": [5.409, 5.217, 5.237], "PBEsol": [5.362, 5.191, 5.235], "LDA": [5.3, 5.147, 5.212], "HSE06": [5.387, 5.205, 5.218]}, "what_explains_them_in_r²SCAN+rVV10": {"angles_deg": [90.0, 90.0, 98.9], "volume_per_cation_site_A3": 36.18, "density_g_per_cm3": 5.935, "by_element": {"Ce": {"coordination": 6.7, "bond_A": 2.257, "bader_charge_e": 2.41, "mean_born_charge_e": 5.5, "shift_against_O_pm_per_MV_per_cm": 0.7}, "Zr": {"coordination": 6.6, "bond_A": 2.144, "bader_charge_e": 2.68, "mean_born_charge_e": 5.36, "shift_against_O_pm_per_MV_per_cm": 0.62}, "O": {"coordination": 3.4, "bond_A": 2.158, "bader_charge_e": -1.32, "mean_born_charge_e": -2.69}}, "largest_shear_stress_that_the_held_shape_leaves_GPa": 0.3, "effective_polar_frequency_per_cm": 329, "ions'_part_of_the_permittivity_33": {"linear": 16.5, "between fields of ±1 MV/cm": 16.6}}}}, "changes": {"from": "ZrO2 with Ce on 12.5% of the cation sites, stress-free", "the polar phase's mean static permittivity": {"r²SCAN+rVV10": 0.1, "r²SCAN": 0.1, "PBEsol": 0.1, "LDA": 0.1, "HSE06": 0.0, "methods_agree_on_the_sign": "too close to tell"}, "the polar phase's e33, in C/m²": {"r²SCAN+rVV10": -0.11, "r²SCAN": -0.08, "PBEsol": -0.11, "LDA": -0.18, "HSE06": -0.04, "methods_agree_on_the_sign": "yes"}, "the polar phase's d33 with its plane clamped, in pm/V": {"r²SCAN+rVV10": -0.41, "r²SCAN": -0.28, "PBEsol": -0.38, "LDA": -0.65, "HSE06": -0.12, "methods_agree_on_the_sign": "yes"}, "the tetragonal phase's mean static permittivity": {"r²SCAN+rVV10": 1.0, "r²SCAN": 2.1, "PBEsol": 1.0, "LDA": 0.4, "HSE06": 1.8, "methods_agree_on_the_sign": "too close to tell"}, "the monoclinic phase's mean static permittivity": {"r²SCAN+rVV10": 0.0, "r²SCAN": 0.0, "PBEsol": 0.0, "LDA": 0.0, "HSE06": 0.1, "methods_agree_on_the_sign": "too close to tell"}}, "r²SCAN+rVV10_structure_of_the_polar_phase": {"cell_A": [[10.613, 0.0, 0.0], [0.0, 10.233, 0.0], [0.0, 0.0, 10.27]], "fractional_positions": {"Ce": "0.9945 0.0001 0.9889; 0.0113 0.7488 0.7410; 0.7622 0.9966 0.2479; 0.7574 0.4946 0.7480", "Zr": "0.9869 0.9943 0.4995; 0.0167 0.7578 0.2499; 0.9863 0.4871 0.0067; 0.9858 0.4889 0.4952; 0.0165 0.2611 0.7492; 0.0186 0.2629 0.2545; 0.7594 0.9934 0.7462; 0.7357 0.7578 0.0039; 0.7346 0.7608 0.4982; 0.7647 0.4923 0.2498; 0.7317 0.2610 0.9996; 0.7337 0.2576 0.5002; 0.4835 0.9902 0.0021; 0.4827 0.9911 0.5012; 0.5144 0.7596 0.7528; 0.5135 0.7554 0.2497; 0.4844 0.4916 0.0020; 0.4844 0.4909 0.5028; 0.5114 0.2525 0.7504; 0.5135 0.2610 0.2524; 0.2663 0.9886 0.7518; 0.2654 0.9928 0.2507; 0.2370 0.7541 0.0023; 0.2389 0.7580 0.4958; 0.2684 0.4888 0.7508; 0.2674 0.4930 0.2523; 0.2363 0.2605 0.0029; 0.2363 0.2567 0.5015", "O": "0.8558 0.8612 0.8728; 0.8789 0.8652 0.6193; 0.8729 0.8509 0.3771; 0.8831 0.8489 0.1241; 0.9336 0.5812 0.8329; 0.8349 0.6042 0.5716; 0.9364 0.5869 0.3158; 0.8157 0.5870 0.0697; 0.8710 0.3443 0.8801; 0.8856 0.3555 0.6216; 0.8644 0.3595 0.3767; 0.8851 0.3566 0.1298; 0.9290 0.0898 0.7966; 0.8130 0.0899 0.5595; 0.9392 0.0968 0.3244; 0.8208 0.0984 0.0624; 0.6114 0.8979 0.8737; 0.6321 0.8893 0.6243; 0.6087 0.8857 0.3790; 0.6288 0.8860 0.1212; 0.6796 0.6684 0.8303; 0.5800 0.6472 0.5827; 0.6852 0.6597 0.3222; 0.5688 0.6531 0.0767; 0.6072 0.3844 0.8793; 0.6273 0.3833 0.6213; 0.6142 0.3989 0.3745; 0.6339 0.3916 0.1260; 0.6797 0.1592 0.8216; 0.5675 0.1517 0.5763; 0.6788 0.1706 0.3265; 0.5713 0.1515 0.0804; 0.3678 0.8530 0.8749; 0.3857 0.8558 0.6241; 0.3640 0.8590 0.3729; 0.3859 0.8562 0.1249; 0.4370 0.5884 0.8237; 0.3233 0.5935 0.5748; 0.4329 0.5934 0.3276; 0.3211 0.5906 0.0758; 0.3631 0.3544 0.8741; 0.3842 0.3550 0.6245; 0.3662 0.3578 0.3755; 0.3855 0.3564 0.1248; 0.4277 0.0906 0.8256; 0.3181 0.0925 0.5767; 0.4342 0.0923 0.3246; 0.3175 0.0916 0.0734; 0.1289 0.8864 0.8710; 0.1381 0.8945 0.6186; 0.1163 0.8947 0.3730; 0.1415 0.8865 0.1277; 0.1884 0.6490 0.8269; 0.0789 0.6529 0.5566; 0.1866 0.6601 0.3170; 0.0681 0.6576 0.0695; 0.1171 0.3897 0.8778; 0.1358 0.3926 0.6266; 0.1190 0.3941 0.3765; 0.1377 0.3975 0.1280; 0.1733 0.1485 0.8332; 0.0695 0.1607 0.5707; 0.1863 0.1597 0.3250; 0.0736 0.1690 0.0829"}}, "run_times": ["one phase's search with PET-MAD, and its r²SCAN+rVV10 relaxations in our DFT code, 3 runs (96 atoms): 205 to 257 s each on 4 vCPUs (AMD EPYC).", "one phase's search with PET-MAD, and its r²SCAN+rVV10 relaxations in our DFT code, 3 runs (96 atoms): 253 to 315 s each on 8 vCPUs (AMD EPYC).", "r²SCAN+rVV10 relaxations and responses to fields and strains, for 3 phases, in our DFT code (96 atoms): 4,484 s on 8 vCPUs (AMD EPYC).", "the phases relaxed again in r²SCAN, in our DFT code, with steps from PET-MAD (96 atoms): 247 s on 4 vCPUs (AMD EPYC).", "r²SCAN relaxations and responses to fields and strains, for 3 phases, in our DFT code (96 atoms): 2,395 s on 8 vCPUs (AMD EPYC).", "the phases relaxed again in PBEsol, in our DFT code, with steps from PET-MAD (96 atoms): 196 s on 4 vCPUs (AMD EPYC).", "PBEsol relaxations and responses to fields and strains, for 3 phases, in our DFT code (96 atoms): 1,701 s on 8 vCPUs (AMD EPYC).", "the phases relaxed again in LDA, in our DFT code, with steps from PET-MAD (96 atoms): 244 s on 4 vCPUs (AMD EPYC).", "LDA relaxations and responses to fields and strains, for 3 phases, in our DFT code (96 atoms): 1,521 s on 8 vCPUs (AMD EPYC).", "HSE06 relaxations and responses to fields and strains, for 3 phases, in our DFT code (96 atoms): 401 s on one H200."]}